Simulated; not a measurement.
{"formula": "Co3Ni", "space_group": "P-6m2", "property": "electric field gradients and quadrupole couplings", "method": {"name": "r²SCAN", "program": "our DFT code", "known_error": "In our tests on 74 crystals, none a known magnet or with a U, 83 quadrupole couplings lay typically 10% from the measured ones, but small ones can be far off, and in four salts with nearly degenerate d orbitals Fe's Mössbauer splittings were mostly 1.6 to 3 times too large."}, "notes": ["The gradients are for atoms at rest. Vzz is the tensor's principal value of largest size. A coupling is the size of eQVzz/h, for the isotope's tabulated quadrupole moment Q (Stone, IAEA, INDC(NDS)-0833, 2021). A site's number counts its element's sites in the structure's order.", "The gradient at Ni is less sure than the known error says. In our repeats of gradients over 0.3 × 10²¹ V/m² that passed our other checks, our DFT code's and VASP's sizes differed by over a quarter at 17 of 48 sites of Ni and 12 of 44 of Ir, against 4% of all others.", "The gradients are those of the magnetic state, whose order, uneven filling of the orbitals or slight distortion can give a site a gradient or an asymmetry that the structure's symmetry forbids. Where it makes a site's atoms differ, the largest is given. An NQR line leaves out the hyperfine field of that order, which would split it.", "The remaining notes are on the crystal's structure and ground state.", "r²SCAN puts the magnetic metals Cr, Fe and Co too low in energy beside many of their compounds, so one that has been made can seem unstable, most of all where that element is among its competing phases.", "r²SCAN can give a metal moments that are too large, or that the real one lacks, and can choose the wrong order."], "caution": "Some of these results are doubtful; see the notes after them.", "structure": {"cell": {"a": 2.467, "c": 8.058}, "sites": [["Co", "1a", 0, 0, 0], ["Co", "2h", "1/3", "2/3", 0.2492], ["Ni", "1b", 0, 0, 0.5]], "relaxed_in": "r²SCAN", "starting_structure": "a calculated one from the Alexandria database"}, "values": {"sites": {"Co1": {"Vzz_1e21_V_per_m2": 0.07, "asymmetry": 0.0, "Vzz_axis": "along c", "isotope": "59Co", "quadrupole_coupling_size_MHz": 0.73, "highest_NQR_line_MHz": 0.156}, "Co2": {"Vzz_1e21_V_per_m2": 1.66, "asymmetry": 0.0, "Vzz_axis": "along c", "isotope": "59Co", "quadrupole_coupling_size_MHz": 16.9, "highest_NQR_line_MHz": 3.62}, "Ni": {"Vzz_1e21_V_per_m2": 0.08, "asymmetry": 0.0, "isotope": "61Ni", "quadrupole_coupling_size_MHz": 0.31, "highest_NQR_line_MHz": 0.155}}}, "ground_state": {"method": "r²SCAN", "program": "our DFT code", "energy_above_hull_meV_per_atom": 26, "magnetic_order": "ferromagnetic"}, "notes_on_the_results": {"notes": ["By Löwdin's projections, Co1's d orbitals hold 7.78 electrons, and dxy + dx²−y² − (dxz + dyz)/2 − dz² is +0.01, with z along the axis of Vzz; Co2's d orbitals hold 7.76 electrons, and dxy + dx²−y² − (dxz + dyz)/2 − dz² is +0.05, with z along the axis of Vzz. These counts move charge from anions to cations, so they compare only between sites with like neighbours, and to about 0.03 electron. A positive imbalance makes Vzz more positive, but uneven p orbitals, which aren't counted, often outweigh it.", "At Ni, a coarser mesh of k-points may change the gradient by up to a quarter, or by 0.04 × 10²¹ V/m² where it is small.", "The remaining notes are on the crystal's structure and ground state.", "The crystal lies 26 meV per atom above another structure of this formula, one from the Materials Project in space group P6_3/mmc."]}, "run_times": {"this_property": ["Our DFT code, r²SCAN single point with electric field gradients, 2 runs (4 atoms, spin-polarised): 72 s (10,890 k-points) and 1.8 min (28,350 k-points) on 16 vCPUs (AMD EPYC).", "Our DFT code, r²SCAN single point (4 atoms, 6,561 k-points, spin-polarised): 2.4 min on 4 vCPUs (AMD EPYC).", "Together these used 57 vCPU-minutes."]}}